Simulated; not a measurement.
{"formula": "Ag3IrBr2F6", "space_group": "C2/m", "property": "orbital make-up of the electronic states", "method": {"name": "r²SCAN, with Löwdin's projections of the states", "program": "our DFT code", "known_error": "In our tests on 61 crystals, our DFT code and VASP agreed within 0.05 eV on a centre and 1 point on a share nine times in ten, but another choice of orbitals often changes a share by 10 to 60% of itself, and typically moves a centre by 0.1 eV, or by 0.3 for an early metal's d and 0.7 for a metal's p."}, "notes": ["Our DFT code projects the states on free atoms' orbitals, made orthogonal by Löwdin's method, and our own script averages over energy, so counts and shares are approximate.", "A shell's centre is the mean energy of the middle 80% of its filled states, over all its element's atoms, and its marks are the means around their 10% and 90% points. Its count includes its share of the bonds, so a formally empty shell has one too.", "What a shell has below the lowest energy that is counted, as in the 2s bands of N, O and F, is left out, so its count can be short.", "Energies are from the valence-band top, and states are counted down to −12 eV. A shell may have gaps between its marks, so its centre is a mean and needn't be a level. Weight in a distant band can pull a mark far out, and the centre too.", "The shares of the highest filled and the lowest empty state are means over any states that are degenerate with them. Those within 0.3 eV can differ, since a flatter band nearby can outweigh that state.", "The rest of the states lies in shells that aren't named, such as most elements' outer s, or in no orbital, as between the atoms. Most metals' empty p shells aren't projected on, so their neighbours' counts and shares take in part of that weight.", "These states are calculated without spin–orbit coupling, which would split Br 4p and Ir 5d, and could mix or swap the make-up of the band edges.", "The remaining notes are on the crystal's structure and ground state.", "The magnetic orders were compared without spin–orbit coupling, which is strong on Ir, and can change which is lowest.", "r²SCAN can choose the wrong magnetic order, or give one to a crystal that really has none."], "caution": "The crystal's structure or ground state is in some doubt; see the notes after the results.", "structure": {"cell": {"a": 13.439, "b": 6.741, "c": 4.721, "beta": 88.87}, "sites": [["Ag", "2a", 0, 0, 0], ["Ag", "4f", 0.25, 0.25, 0.5], ["Ir", "2d", 0, 0.5, 0.5], ["Br", "4i", 0.1883, 0, 0.1323], ["F", "4i", 0.3862, 0, 0.739], ["F", "8j", 0.0653, 0.2925, 0.7076]], "relaxed_in": "r²SCAN", "starting_structure": "a calculated one from the Alexandria database"}, "values": {"filled_shells": {"Ag 4d": {"electrons_per_atom": 9.8, "centre_eV": -2.25, "lower_mark_eV": -3.9, "upper_mark_eV": -1.1}, "Ir 5d": {"electrons_per_atom": 6.2, "centre_eV": -4.34, "lower_mark_eV": -7.7, "upper_mark_eV": -0.5}, "Br 4p": {"electrons_per_atom": 5.4, "centre_eV": -2.64, "lower_mark_eV": -4.7, "upper_mark_eV": -0.6}, "F 2p": {"electrons_per_atom": 5.5, "centre_eV": -4.89, "lower_mark_eV": -7.2, "upper_mark_eV": -2.7}}, "shares_within_0.3_eV_of_the_valence_band_top_percent": {"Ag 4d": 32, "Br 4p": 29, "Ir 5d": 19, "F 2p": 15, "the rest": 5}, "shares_within_0.3_eV_of_the_conduction_band_bottom_percent": {"Ir 5d": 50, "F 2p": 29, "Ag 4d": 11, "Br 4p": 8, "the rest": 2}, "shares_of_the_highest_filled_state_percent": {"Ag 4d": 43, "Br 4p": 35, "F 2p": 10, "Ir 5d": 4, "the rest": 8}, "shares_of_the_lowest_empty_state_percent": {"Ir 5d": 57, "F 2p": 30, "Ag 4d": 6, "Br 4p": 5, "the rest": 2}}, "ground_state": {"method": "r²SCAN", "program": "our DFT code", "energy_above_hull_meV_per_atom": 0, "magnetic_order": "antiferromagnetic"}, "notes_on_the_results": {"notes": ["The remaining notes are on the crystal's structure and ground state.", "Without a U, the gap in r²SCAN of a compound with moments on an open d shell can be several times too narrow."]}, "run_times": {"this_property": ["Our DFT code, r²SCAN single point with density of states (24 atoms, 144 k-points, 540-point k-mesh for the density of states, spin-polarised): 3.6 min on 16 vCPUs (Intel Xeon)."]}}